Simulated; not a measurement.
{"formula": "ZrSnSeS3", "space_group": "Pmn2_1", "property": "spin–orbit splittings at the band edges", "method": {"name": "r²SCAN with spin–orbit coupling", "program": "dft", "known_error": "In our tests on 11 semiconductors with no atom heavier than tellurium, r²SCAN's split-off energies were typically 5% under the measured ones (in Carrier and Wei, arXiv:cond-mat/0403409), while its gaps are usually too narrow, and its spin splittings have had only one test against measurement (Sakano et al., arXiv:1205.3005)."}, "notes": ["The bands, and so the gap, were made self-consistent with spin–orbit coupling, with no atom moved.", "Coordinates of k are in the reciprocal axes of the conventional cell."], "caution": "Some of these results are doubtful; see the notes after them.", "values": {"r²SCAN_gap_without_the_coupling_eV": 0.34, "r²SCAN_gap_with_the_coupling_eV": 0.3, "valence_top_at": "near k = (0, 0.08, 0)", "conduction_bottom_at": "near k = (0.47, 0.5, 0)", "valence_spin_splitting_meV": 13, "conduction_spin_splitting_meV": 24, "conduction_spin_splitting_coefficient_α_eV_Å": 0.86}, "structure": {"cell": {"a": 3.7, "b": 6.507, "c": 12.041}, "sites": [["Zr", "2a", 0, 0.0716, 0], ["Sn", "2a", 0, 0.4187, 0.4822], ["Se", "2a", 0, 0.4083, 0.8558], ["S", "2a", 0, 0.0767, 0.3732], ["S", "2a", 0, 0.7301, 0.1083], ["S", "2a", 0, 0.7543, 0.6104]], "relaxed_in": "r²SCAN+rVV10", "starting_structure": "a calculated one from the Open Quantum Materials Database"}, "ground_state": {"method": "r²SCAN+rVV10", "program": "dft", "energy_above_hull_meV_per_atom": 79, "magnetic_order": "none"}, "notes_on_the_results": {"notes": ["r²SCAN's gap with the coupling, 0.30 eV, is well under HSE06's with spin–orbit coupling, 0.73, which can make the spin splittings many times too large.", "Without the coupling, neither edge is a threefold level that lies clear of the other bands, so no split-off energy is given.", "Spins at the valence edge: the band's two branches lie 13 meV apart. The edge lies 0.080 Å⁻¹ from Γ, where time reversal makes them meet, and 13 meV higher than the band there. The mean of the two branches is higher at the edge too, and without the coupling the edge already lies 0.11 Å⁻¹ from Γ. So it has been moved by something besides the splitting, and no linear coefficient describes it. Close to Γ the band's branches part by 2αk, with α of 0.27 eV Å along [1 0 0], 0.19 along [0 1 0], and next to nothing at right angles to both, which doesn't count as the edge's.", "Spins at the conduction edge: the band's two branches lie 24 meV apart. The edge lies 0.047 Å⁻¹ from the zone-boundary point k = (0.5, 0.5, 0), where time reversal makes them meet, and 23 meV lower than the band there. Near that point they part by 2αk, with a linear coefficient α of 0.86 eV Å along [1 0 0] and next to nothing across it. The spins keep mostly to one axis, along [0 1 0]. Their component along it makes up 100% of their squared length, with each direction of k weighted by its splitting squared. Rashba's pattern makes up 50% of the spins' squared length, with the same weights.", "The remaining notes are on the crystal's structure and ground state.", "In r²SCAN+rVV10, a gap as narrow as this crystal's is often half the real one, or less."]}, "run_times": {"this_property": ["r²SCAN single point, 2 runs (12 atoms): 9 s (30 k-points) and 15 s (150 k-points) on 4 vCPUs (AMD EPYC).", "r²SCAN single point with band energies (12 atoms, 80 k-points, bands at 116 k-points): 22 s on 16 vCPUs (AMD EPYC).", "r²SCAN single point with band energies (12 atoms, 80 k-points, bands at 23 k-points): 23 s on 4 vCPUs (AMD EPYC).", "r²SCAN+SOC single point with band energies (12 atoms, 60 k-points, with a search for the band edges over many further k-points): 49 s on 16 vCPUs (AMD EPYC).", "Together these used 22 vCPU-minutes."]}}